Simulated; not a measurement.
{"formula": "LaCuSnSeS2", "space_group": "Cmcm", "property": "band gap under pressure", "method": {"name": "r²SCAN, from cells of slightly less and more volume with the shape and atoms relaxed, at 0 K", "program": "dft", "known_error": "In our tests of r²SCAN on nine mostly stiff crystals without moments, the gap's dE/d ln V was on average 1.0 eV from the measured one and its dE/dP 7 meV per GPa, though a soft crystal's error per GPa can be many times that."}, "notes": ["The slopes leave out spin–orbit coupling, which can change them.", "The remaining notes are on the crystal's structure and ground state.", "r²SCAN puts Cu's and Ag's filled d levels too high, so such a compound's gap is typically 0.6 to 1.1 eV too narrow, and can close."], "caution": "Some of these results are doubtful; see the notes after them.", "values": {"gap_slope_with_pressure_meV_per_GPa": null, "gap_slope_with_log_volume_eV": null, "least_direct_gap_slope_with_log_volume_eV": null, "hydrostatic_bulk_modulus_GPa": 45.1}, "structure": {"cell": {"a": 4.042, "b": 12.997, "c": 11.193}, "sites": [["La", "4a", 0, 0, 0], ["Cu", "4c", 0, 0.4706, 0.25], ["Sn", "4c", 0, 0.7718, 0.25], ["Se", "4c", 0, 0.087, 0.25], ["S", "8f", 0, 0.3616, 0.0871]], "relaxed_in": "r²SCAN", "starting_structure": "a calculated one from the Open Quantum Materials Database"}, "ground_state": {"method": "r²SCAN", "program": "dft", "energy_above_hull_meV_per_atom": 127, "band_gap_eV": 1.52, "band_gap_with_spin_orbit_eV": 1.5, "magnetic_order": "none"}, "notes_on_the_results": {"notes": ["With 2% less and more volume (steps of 0.02 in ln V), and the shape and atoms relaxed, the pressure changes by +0.95 and −0.85 GPa, which is a bulk modulus of 45.1 GPa. Each 1% of volume changes a by 0.17%, b by 0.56% and c by 0.27%.", "The r²SCAN gap changes by −27 meV when squeezed and by +17 meV when stretched. Those make no single slope. The squeezed side alone gives a dE/d ln V of 1.33 eV and the stretched side 0.87, and neither counts as a result.", "The least direct gap changes by +26 meV when squeezed and by −56 meV when stretched. Those make no single slope. The squeezed side alone gives a dE/d ln V of −1.31 eV and the stretched side −2.81, and neither counts as a result.", "A small strain leads to a lower energy, so the structure may be unstable, and these results are for it with its symmetry kept."]}, "run_times": {"this_property": ["r²SCAN relaxation in a fixed cell, 6 runs (12 atoms, 162 k-points): from 13 s (1 step) to 34 s (6 steps) on 16 vCPUs (Intel Xeon), summing to 1.9 min.", "r²SCAN single point with band energies, 3 runs (12 atoms, 40 k-points, bands at 33 k-points): 18 s each on 4 vCPUs (Intel Xeon), summing to 54 s.", "Together these used 34 vCPU-minutes."]}}